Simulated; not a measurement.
{"formula": "V2NiRh3", "space_group": "Cmmm", "property": "optical response and colour of a metal", "method": {"name": "r²SCAN", "program": "dft", "known_error": "In our tests on 21 metals, its reflectance near 633 nm missed the measured one by 4 percentage points in the median, but by 19 to 28 in copper, TiN and AuAl₂, and in an earlier test by 38 in VN."}, "notes": ["The spectrum is that of independent particles, without local fields or spin–orbit coupling. The free electrons' damping isn't calculated, but taken as 0.1 eV. The transitions between bands are smeared by 0.1 eV, and their lifetimes, which would smooth peaks and dips, are left out.", "A reflectance is a flat surface's at normal incidence, and the colour is that of its mirror reflection in daylight. They and ε are means over polarisations. The film is free-standing and has that mean ε, and the sunlight is AM1.5G. The sphere is far smaller than the wavelength, and a value for a range is a mean over photon energy.", "These are the figures of the magnetic order that is given, and can change much with that order. The plasma energy and colour can be far off if the moments are false.", "The lowest plasmon is taken as the first energy at which ε₁ rises through zero with an ε₂ under 2, or under 5 if that zero is sharp. The strongest peak of energy loss can lie far higher. Over 8 eV ε₁ often grazes zero, so the plasmon can be many eV wide, and another zero could have counted. Its energy hasn't been tested against measurement.", "The remaining notes are on the crystal's structure and ground state.", "r²SCAN can give a metal moments that are too large, or that the real one lacks, and can choose the wrong order."], "values": {"unscreened_plasma_energy_of_free_electrons_eV": 4.13, "least_unscreened_plasma_energy_over_polarisations_eV": 3.67, "polarisation_of_plasmon_and_onset": "along a", "lowest_plasmon_eV": 9.86, "interband_onset_eV": null, "reflectance_percent": {"450 nm": 69, "550 nm": 70, "633 nm": 70, "650 nm": 69}, "permittivity_at_633_nm": {"ε1": -8.2, "ε2": 49}, "interband_ε2": {"0.5 eV": 74, "0.75 eV": 67, "1 eV": 65, "1.25 eV": 68, "1.5 eV": 59, "2 eV": 48, "3 eV": 25, "5 eV": 7.5}, "plasmonic_quality_−ε1/ε2_at_633_nm": 0.17, "colour_CIELAB": {"L*": 87, "a*": 1, "b*": 0, "C*": 1}, "sunlight_absorbed_by_an_opaque_piece_percent": 31, "daylight_through_a_10_nm_film_percent": 8, "width_of_hyperbolic_range_eV": 0.0, "absorption_of_a_small_sphere_in_water_um2_per_um3": {"400 to 700 nm": 7.1, "700 to 1350 nm": 2.2}, "mean_interband_ε2_from_800_to_2500_nm": 66}, "structure": {"cell": {"a": 3.816, "b": 11.431, "c": 3.57}, "sites": [["V", "4i", 0, 0.3386, 0], ["Ni", "2a", 0, 0, 0], ["Rh", "2c", 0.5, 0, 0.5], ["Rh", "4j", 0, 0.1662, 0.5]], "relaxed_in": "r²SCAN", "starting_structure": "a calculated one from the Alexandria database"}, "ground_state": {"method": "r²SCAN", "program": "dft", "energy_above_hull_meV_per_atom": 5, "magnetic_order": "ferrimagnetic"}, "notes_on_the_results": {"notes": ["The free electrons' plasma energy is 4.13 eV (4.6 along a, 3.7 along b and 4.0 along c). The plasmon is given for light polarised along a, where the crystal conducts best. That polarisation's ε₁ first rises through zero at 0.80 eV, but with an ε₂ of 66 that is too damped to count as a plasmon. The lowest zero that is sharp, or has little loss, is the plasmon at 9.86 eV.", "For light polarised along a, the ε₂ of the transitions between bands is already over 1 at 0.3 eV, the lowest energy that is looked at, so no onset is given. A clear window, in which it stays under 1 just above the plasmon, is looked for only where the plasmon lies under 5 eV.", "At 633 nm, depending on the polarisation, it reflects 71% along a, 70% along b and 67% along c, a contrast of 3 points by the unrounded values.", "The absorption of a small sphere of it in water has no strong, clear peak between 0.5 and 5 eV, but rises to 61 μm² per μm³ by 5 eV. The sphere's plasmon needs ε₁ near −3.5 and a small ε₂.", "From 0.49 eV to 0.80 eV, ε₁ is negative for one polarisation and positive for another, and that is the widest of several such stretches. But to count as hyperbolic it has to be larger in size than ε₂ in both, and no such range is 0.05 eV wide. Within that stretch it comes nearest at 0.58 eV, where ε is −20 + 81i along a, 14 + 83i along b and 17 + 68i along c."]}, "run_times": {"this_property": ["r²SCAN single point with independent-particle optics (6 atoms, 1,080 k-points, 540-point k-mesh for the optics, 106 bands, k·p interpolation between the k-points, spin-polarised): 2.9 min on 4 vCPUs (AMD EPYC)."]}}